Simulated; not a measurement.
{"material": "Fm-3m CoSi₂(110) on I-4 Ni₃P(110)", "family": "joints between two conductors", "design": {"substrate": "Ni3P", "film": "CoSi2", "fit": 1}, "method": "One abrupt interface between two stoichiometric slabs in vacuum, at 0 K, with the film strained to the substrate. Indices are on the axes of each space group's standard setting. Each crystal was relaxed beforehand in r²SCAN+rVV10 in VASP. The learned potential PET-MAD ranked its faces and endings, and with D3 chose the arrangement, and but for magnetic metals and some other magnets set the film's thinning and inner displacements and each slab's far face, which DFT holds as they are. r²SCAN+rVV10 in our DFT code (PAW, 480 eV, dipole correction) relaxed up to 6 Å on each side of the interface, and the same atoms of each slab alone, for up to three pairs of endings. The values are those of the pair with the highest work of separation less the cost of its two cuts, which is the potential's less what the bare slabs gain in DFT.", "check_against_measurements": {"summary": "The works were compared with published values for 30 pairs. The 6 pairs of solid elements, whose values rest on estimated surface energies, were 0.27 J/m² off (root mean square), but the 24 of a metal on a carbide, nitride or boride, mostly measured as liquid drops and then raised by 28% (the median by which the solid metals' calculated surface energies exceed their liquids' measured surface tensions), were 1.3 J/m² too high on average, and their differences hardly beat predicting none (1.15 against 1.26 J/m²). The work functions of 41 faces, nearly all of elements, were 0.31 eV off, and 0.11 eV too low on average. Works between other compounds, and the distance, are unchecked. About a fifth of the library was added after this comparison: most of its magnets, ordered alloys and semimetals, every crystal of over 24 atoms, and those with Pr, Nd or a noble gas.", "properties": {"work of separation": {"bar": "missed, with an error in a change of 1.18 J/m², against a bar of 0.45 and 1.44 for predicting no change", "least_change_taken_as_resolved": "1.45 J/m²"}, "contact potential": {"bar": "missed, with an error in a change of 0.41 eV, against a bar of 0.30 and 0.82 for predicting no change", "least_change_taken_as_resolved": "0.45 eV"}}}, "warnings": ["Nothing tests how far the two crystals would react in time, or whether this interface could be grown. Other faces, endings or oxygen contents can give very different values."], "substrate": {"formula": "Ni3P", "space_group": "I-4", "lattice_lengths_A": [8.844, 8.844, 4.317], "face": "(110)", "cells_in_the_ending": 1, "outer_planes_before_relaxing": "Ni₂, NiP at 0.4 Å, P at 1.0 Å, Ni at 1.3 Å", "on_the_relaxed_bare_face": "each element's outermost atom lies at a depth of 0.0 Å for Ni and 0.2 Å for P", "bare_work_function_eV": 4.89}, "film": {"formula": "CoSi2", "space_group": "Fm-3m", "lattice_lengths_A": [5.308, 5.308, 5.308], "face": "(110)", "cells_in_the_ending": 1, "outer_planes_before_relaxing": "CoSi₂, CoSi₂ at 1.9 Å", "on_the_relaxed_bare_face": "each element's outermost atom lies at a depth of 0.0 Å for Co and 0.1 Å for Si", "note": "The lattice lengths are the unstrained crystal's, and the bare levels the strained film's.", "bare_work_function_eV": 5.01}, "fit": "4 cells of CoSi₂(110) on 3 of Ni₃P(110), with [1-12] along [1-1-1], in 81.0 Å² and 180 atoms; the film is strained by +2.0% and −0.4% in the plane and −0.6% along its normal", "values": {"work_of_separation_J_per_m2": 3.04, "shortest_distance_across_A": 2.16, "contact_potential_eV": 0.12}, "standard_errors": {}, "definitions": {"work_of_separation_J_per_m2": "The energy to part the interface into two relaxed slabs, with the film still strained.", "shortest_distance_across_A": "The shortest distance between an atom of the substrate and one of the film.", "contact_potential_eV": "The film's work function less the substrate's, on the bare faces that join."}, "search": ["the learned potential PET-MAD, with D3's dispersion, relaxed 32 placings, and has a work of separation of 3.22 J/m² for this one", "Ni₃P ends, before relaxing and in one cell of its face, in Ni₂, NiP at 0.4 Å, P at 1.0 Å, Ni at 1.3 Å", "CoSi₂ ends, before relaxing and in one cell of its face, in CoSi₂, CoSi₂ at 1.9 Å"], "other_endings": [], "bonding": "shortest distance across 2.16 Å (Si–Ni, the film's atom first); contacts within 1.17 times their covalent radii and 0.7 Å of both atoms' shortest: Si–Ni 14.8 per nm² at 2.16–2.62 Å, Co–P 3.7 per nm² at 2.28–2.60 Å, Co–Ni 12.3 per nm² at 2.42–2.81 Å", "structure": {"cell_A": [[-2.158, 6.254, 0.0], [-10.792, -6.254, 0.0], [0.0, 0.0, 38.4]], "symbols": "Ni Ni P Ni P Ni Ni Ni Ni Ni Ni P Ni P Ni Ni Ni Ni P Ni P Ni Ni Ni Ni Ni Ni P Ni P Ni Ni Ni Ni P Ni P Ni Ni Ni Ni Ni Ni P Ni P Ni Ni Ni Ni P Ni P Ni Ni Ni Ni Ni Ni P Ni P Ni Ni Ni Ni P Ni P Ni Ni Ni Ni Ni Ni P Ni P Ni Ni Ni Ni P Ni P Ni Ni Ni Ni Ni Ni P Ni P Ni Ni Co Si Si Co Si Si Co Si Si Co Si Si Co Si Si Co Si Si Co Si Si Co Si Si Co Si Si Co Si Si Co Si Si Co Si Si Co Si Si Co Si Si Co Si Si Co Si Si Co Si Si Co Si Si Co Si Si Co Si Si Co Si Si Co Si Si Co Si Si Co Si Si Co Si Si Co Si Si Co Si Si Co Si Si", "substrate_atoms": 96, "positions_from_the_learned_potential_A": [[-3.12, -0.89, 7.3], [-4.3, 2.96, 7.34], [-3.13, 4.74, 7.47], [-5.37, 0.66, 7.58], [-7.52, 1.2, 7.89], [-6.38, 3.03, 8.37], [-4.31, -0.67, 9.37], [-4.33, 4.32, 9.43], [-4.33, 1.93, 9.73], [-6.49, 0.71, 9.86], [-6.43, 3.34, 10.76], [-3.32, 5.22, 11.09], [-3.32, -0.63, 11.67], [-7.48, 1.64, 11.62], [-4.34, 3.45, 11.99], [-5.3, 1.04, 12.04], [-3.14, 5.23, 13.33], [-6.48, 2.81, 13.36], [-3.16, -1.63, 13.73], [-7.64, 0.65, 13.73], [-5.49, 1.06, 14.34], [-4.3, 2.93, 14.66], [-2.15, -0.67, 15.48], [-4.36, -1.91, 15.59], [-6.54, 1.96, 16.0], [-4.32, 0.7, 16.15], [-4.17, 3.37, 17.06], [-3.26, -1.01, 17.32], [-1.05, -0.58, 17.87], [-5.33, 1.72, 17.93], [-6.56, 3.54, 17.95], [-7.54, 1.06, 18.22], [-11.76, -0.89, 7.3], [-10.77, -3.3, 7.34], [-9.61, -1.52, 7.47], [-1.06, 0.66, 7.58], [-3.2, 1.2, 7.89], [-2.06, 3.03, 8.37], [-2.15, 5.59, 9.37], [-10.81, -1.93, 9.43], [-10.8, -4.32, 9.73], [-2.17, 0.71, 9.86], [-2.12, 3.34, 10.76], [-9.8, -1.03, 11.09], [-11.95, -0.63, 11.67], [-3.16, 1.64, 11.62], [-10.81, -2.8, 11.99], [-0.98, 1.04, 12.04], [-9.6, -1.04, 13.34], [-2.19, 2.83, 13.35], [-11.78, -1.62, 13.72], [-3.36, 0.67, 13.73], [-1.19, 1.07, 14.28], [-10.76, -3.33, 14.58], [-10.8, -0.65, 15.48], [-2.2, 4.32, 15.56], [-2.21, 1.97, 15.98], [-10.8, -5.57, 16.01], [-10.83, -2.89, 16.92], [-11.98, -1.1, 17.3], [-9.92, -0.58, 17.91], [-0.96, 1.67, 17.79], [-2.15, 3.37, 18.44], [-3.1, 0.96, 18.25], [-7.44, -0.89, 7.3], [-6.45, -3.3, 7.34], [-5.29, -1.52, 7.47], [-9.69, 0.66, 7.58], [-9.67, -5.05, 7.89], [-8.54, -3.22, 8.37], [-8.63, -0.67, 9.37], [-6.49, -1.93, 9.43], [-8.64, 1.93, 9.73], [-10.81, 0.71, 9.86], [-8.59, -2.91, 10.76], [-5.48, -1.03, 11.09], [-7.63, -0.63, 11.67], [-9.64, -4.61, 11.62], [-6.5, -2.8, 11.99], [-9.61, 1.04, 12.04], [-5.32, -1.03, 13.36], [-8.64, -3.42, 13.35], [-7.46, -1.62, 13.77], [-9.81, -5.57, 13.7], [-9.79, 1.06, 14.3], [-6.43, -3.34, 14.6], [-6.48, -0.66, 15.56], [-8.69, -1.9, 15.61], [-8.71, -4.28, 15.94], [-8.66, 0.68, 16.1], [-6.52, -2.87, 16.94], [-7.68, -1.04, 17.41], [-5.49, -0.51, 18.04], [-9.7, 1.66, 17.82], [-8.76, -2.81, 18.09], [-9.67, -5.3, 18.18], [-2.0, -0.75, 31.1], [-4.1, -1.6, 31.04], [-6.36, 0.09, 31.04], [-5.24, -0.76, 29.27], [-5.24, 1.57, 29.28], [-3.07, 0.04, 29.28], [-2.0, -0.76, 27.42], [-4.15, -1.56, 27.4], [-6.32, 0.05, 27.4], [-5.23, -0.75, 25.55], [-5.23, 1.57, 25.55], [-3.08, 0.05, 25.55], [-1.99, -0.74, 23.72], [-4.12, -1.58, 23.74], [-6.32, 0.04, 23.71], [-5.21, -0.82, 21.89], [-5.2, 1.55, 21.86], [-3.1, 0.05, 21.9], [-2.1, -0.71, 20.03], [-4.21, -1.62, 19.97], [-6.25, -0.02, 20.13], [-6.31, 2.37, 31.1], [-8.42, 1.53, 31.04], [-8.52, -3.03, 31.04], [-7.39, -3.88, 29.27], [-7.4, -1.55, 29.28], [-7.39, 3.17, 29.28], [-6.32, 2.37, 27.42], [-8.47, 1.56, 27.4], [-8.47, -3.08, 27.4], [-7.39, -3.88, 25.55], [-7.39, -1.56, 25.55], [-7.39, 3.18, 25.55], [-6.32, 2.35, 23.71], [-8.47, 1.55, 23.71], [-8.48, -3.09, 23.71], [-7.4, -3.92, 21.81], [-7.38, -1.56, 21.83], [-7.35, 3.14, 21.85], [-6.2, 2.27, 19.97], [-8.37, 1.52, 20.19], [-8.56, -3.08, 20.2], [-8.47, -0.75, 31.1], [-10.58, -1.6, 31.04], [-10.68, -6.16, 31.04], [-11.71, -0.76, 29.27], [-9.55, -4.68, 29.28], [-9.55, 0.04, 29.28], [-8.47, -0.76, 27.42], [-10.63, -1.56, 27.4], [-12.79, 0.05, 27.4], [-11.71, -0.75, 25.55], [-9.55, -4.69, 25.55], [-9.55, 0.05, 25.55], [-8.48, -0.77, 23.67], [-10.64, -1.54, 23.67], [-12.79, 0.06, 23.69], [-11.72, -0.7, 21.75], [-9.61, -4.65, 21.81], [-9.53, -0.02, 21.8], [-8.37, -0.81, 19.85], [-10.62, -1.45, 19.92], [-10.74, -6.15, 20.03], [-10.63, -3.88, 31.1], [-1.94, 1.53, 31.04], [-4.21, 3.22, 31.04], [-3.08, 2.37, 29.27], [-3.08, 4.7, 29.28], [-11.71, -3.08, 29.28], [-10.63, -3.88, 27.42], [-1.99, 1.56, 27.4], [-4.16, 3.18, 27.4], [-3.07, 2.37, 25.55], [-3.07, 4.7, 25.55], [-11.71, -3.08, 25.55], [-10.64, -3.86, 23.66], [-1.98, 1.57, 23.73], [-4.18, 3.2, 23.74], [-3.09, 2.41, 21.92], [-3.11, 4.73, 21.85], [-11.72, -3.02, 21.81], [-10.75, -3.74, 19.8], [-2.04, 1.6, 20.17], [-4.06, 3.23, 19.97]], "relaxed_positions_A": [[-3.12, -0.89, 7.3], [-4.3, 2.96, 7.34], [-3.13, 4.74, 7.47], [-5.37, 0.66, 7.58], [-7.52, 1.2, 7.89], [-6.38, 3.03, 8.37], [-4.31, -0.67, 9.37], [-4.33, 4.32, 9.43], [-4.33, 1.93, 9.73], [-6.49, 0.71, 9.86], [-6.43, 3.34, 10.76], [-3.32, 5.22, 11.09], [-3.32, -0.63, 11.67], [-7.48, 1.64, 11.62], [-4.34, 3.45, 11.99], [-5.3, 1.04, 12.04], [-3.14, 5.22, 13.34], [-6.49, 2.81, 13.38], [-3.16, -1.63, 13.74], [-7.64, 0.65, 13.74], [-5.48, 1.06, 14.36], [-4.29, 2.94, 14.68], [-2.14, -0.68, 15.49], [-4.36, -1.92, 15.61], [-6.53, 1.95, 16.05], [-4.31, 0.71, 16.17], [-4.17, 3.37, 17.07], [-3.25, -1.01, 17.33], [-1.06, -0.6, 17.91], [-5.3, 1.74, 17.99], [-6.57, 3.55, 17.99], [-7.53, 1.03, 18.28], [-11.76, -0.89, 7.3], [-10.77, -3.3, 7.34], [-9.61, -1.52, 7.47], [-1.06, 0.66, 7.58], [-3.2, 1.2, 7.89], [-2.06, 3.03, 8.37], [-2.15, 5.59, 9.37], [-10.81, -1.93, 9.43], [-10.8, -4.32, 9.73], [-2.17, 0.71, 9.86], [-2.12, 3.34, 10.76], [-9.8, -1.03, 11.09], [-11.95, -0.63, 11.67], [-3.16, 1.64, 11.62], [-10.81, -2.8, 11.99], [-0.98, 1.04, 12.04], [-9.6, -1.04, 13.35], [-2.19, 2.82, 13.37], [-11.79, -1.62, 13.73], [-3.36, 0.66, 13.75], [-1.17, 1.07, 14.3], [-10.75, -3.32, 14.61], [-10.8, -0.67, 15.5], [-2.2, 4.32, 15.58], [-2.21, 1.97, 16.0], [-10.79, -5.57, 16.05], [-10.83, -2.89, 16.97], [-11.98, -1.1, 17.33], [-9.91, -0.59, 17.95], [-0.98, 1.65, 17.83], [-2.18, 3.37, 18.5], [-3.1, 0.95, 18.29], [-7.44, -0.89, 7.3], [-6.45, -3.3, 7.34], [-5.29, -1.52, 7.47], [-9.69, 0.66, 7.58], [-9.67, -5.05, 7.89], [-8.54, -3.22, 8.37], [-8.63, -0.67, 9.37], [-6.49, -1.93, 9.43], [-8.64, 1.93, 9.73], [-10.81, 0.71, 9.86], [-8.59, -2.91, 10.76], [-5.48, -1.03, 11.09], [-7.63, -0.63, 11.67], [-9.64, -4.61, 11.62], [-6.5, -2.8, 11.99], [-9.61, 1.04, 12.04], [-5.32, -1.03, 13.37], [-8.64, -3.43, 13.37], [-7.47, -1.63, 13.78], [-9.8, -5.58, 13.72], [-9.78, 1.05, 14.31], [-6.42, -3.34, 14.62], [-6.48, -0.66, 15.57], [-8.69, -1.91, 15.63], [-8.71, -4.29, 15.95], [-8.64, 0.68, 16.13], [-6.52, -2.88, 16.95], [-7.66, -1.04, 17.43], [-5.47, -0.5, 18.06], [-9.71, 1.64, 17.82], [-8.73, -2.81, 18.13], [-9.67, -5.29, 18.23], [-1.99, -0.76, 31.2], [-4.09, -1.61, 31.14], [-6.36, 0.08, 31.15], [-5.23, -0.76, 29.37], [-5.23, 1.56, 29.38], [-3.07, 0.04, 29.38], [-1.99, -0.77, 27.52], [-4.14, -1.57, 27.5], [-6.31, 0.04, 27.5], [-5.23, -0.76, 25.66], [-5.22, 1.56, 25.66], [-3.07, 0.04, 25.66], [-1.97, -0.75, 23.81], [-4.13, -1.58, 23.82], [-6.31, 0.03, 23.79], [-5.19, -0.81, 21.94], [-5.2, 1.55, 21.94], [-3.07, 0.04, 21.98], [-2.04, -0.73, 20.12], [-4.16, -1.62, 20.04], [-6.23, -0.04, 20.17], [-6.31, 2.36, 31.2], [-8.41, 1.52, 31.14], [-8.52, -3.04, 31.15], [-7.39, -3.89, 29.37], [-7.39, -1.56, 29.38], [-7.38, 3.16, 29.38], [-6.31, 2.36, 27.52], [-8.46, 1.56, 27.5], [-8.47, -3.09, 27.5], [-7.38, -3.89, 25.66], [-7.38, -1.57, 25.66], [-7.39, 3.17, 25.66], [-6.31, 2.35, 23.79], [-8.47, 1.55, 23.79], [-8.46, -3.1, 23.79], [-7.39, -3.92, 21.88], [-7.37, -1.56, 21.92], [-7.33, 3.14, 21.92], [-6.2, 2.26, 20.02], [-8.36, 1.53, 20.26], [-8.57, -3.07, 20.26], [-8.46, -0.76, 31.2], [-10.57, -1.61, 31.14], [-10.68, -6.17, 31.15], [-11.7, -0.76, 29.37], [-9.55, -4.69, 29.38], [-9.54, 0.04, 29.38], [-8.47, -0.77, 27.52], [-10.62, -1.57, 27.5], [-12.78, 0.04, 27.5], [-11.7, -0.76, 25.66], [-9.54, -4.69, 25.66], [-9.54, 0.04, 25.66], [-8.46, -0.77, 23.77], [-10.64, -1.54, 23.75], [-12.77, 0.05, 23.78], [-11.71, -0.71, 21.83], [-9.6, -4.65, 21.89], [-9.51, -0.02, 21.89], [-8.36, -0.8, 19.92], [-10.61, -1.45, 20.0], [-10.73, -6.12, 20.1], [-10.62, -3.89, 31.2], [-1.94, 1.52, 31.14], [-4.2, 3.21, 31.15], [-3.07, 2.36, 29.37], [-3.07, 4.69, 29.38], [-11.7, -3.09, 29.38], [-10.63, -3.89, 27.52], [-1.99, 1.56, 27.5], [-4.15, 3.17, 27.5], [-3.07, 2.37, 25.66], [-3.06, 4.69, 25.66], [-11.7, -3.09, 25.66], [-10.62, -3.87, 23.76], [-1.97, 1.57, 23.81], [-4.17, 3.19, 23.82], [-3.07, 2.4, 21.98], [-3.09, 4.72, 21.95], [-11.7, -3.04, 21.9], [-10.74, -3.72, 19.87], [-2.02, 1.59, 20.22], [-4.07, 3.22, 20.06]], "largest_force_eV_per_A": 0.066}, "run_times": ["structure search with the learned potential PET-MAD and D3 (180 atoms): 341 s on 16 vCPUs (AMD EPYC).", "r²SCAN+rVV10 relaxation of a slab in our DFT code, 3 runs (84 to 180 atoms): 79 to 771 s each on 16 vCPUs (AMD EPYC).", "r²SCAN+rVV10 single point of a slab in our DFT code (180 atoms): 377 s on 60 vCPUs (AMD EPYC).", "r²SCAN+rVV10 single point of a slab in our DFT code, 2 runs (84 to 96 atoms): 92 to 209 s each on 16 vCPUs (AMD EPYC)."]}